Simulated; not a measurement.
{"formula": "EuAgSb", "space_group": "P6_3/mmc", "property": "Mössbauer parameters", "of": {"nucleus": "121Sb"}, "method": {"name": "r²SCAN+rVV10", "program": "dft", "known_error": "In our tests its isomer shifts missed 16 measured ones by 0.5 mm/s on average, and its quadrupole couplings missed 83 measured ones of various elements, three of them Sb's, by 10% in the median."}, "notes": ["The parameters are for atoms at rest. Velocities are for the γ ray of 37.13 keV. The coupling is eQVzz, for the ground level's tabulated quadrupole moment Q of −543 mb (Stone, IAEA, INDC(NDS)-0833, 2021).", "The hyperfine field rests on the calculated magnetic order, leaves out its orbital and dipolar parts, and isn't given as a value. At Sb in Pd₂MnSb it was 15% too large (Phys. Rev. C 13, OSTI 7362589).", "The isomer shift is against InSb, from the density at the nucleus by a straight line that is fitted to the measured shifts of 16 sites. In our tests that line put InSb itself at +0.47 mm/s, and not at zero. How well it ranks similar crystals hasn't been tested.", "Spin–orbit coupling is left out, which can move the gradients at and beside Eu and Sb. In our tests it moved some heavy elements' by next to nothing, and Bi's in Bi₂Se₃ by over half.", "The gradients are those of the magnetic state, whose order, uneven filling of the orbitals or slight distortion can give a site a gradient or an asymmetry that the structure's symmetry forbids.", "The remaining notes are on the crystal's structure and ground state.", "r²SCAN puts Eu's filled 4f levels too high, which narrows the gap of a compound of divalent Eu or closes it, and its volume can be 5% too small."], "caution": "The crystal's structure or ground state is in some doubt; see the notes after the results.", "values": {"sites": {"Sb": {"isomer_shift_mm_per_s": 1.74, "quadrupole_coupling_mm_per_s": 6.18, "Vzz_1e21_V_per_m2": -14.1, "asymmetry": 0, "Vzz_axis": "along c", "contact_hyperfine_field_T": null}}}, "structure": {"cell": {"a": 4.745, "c": 8.111}, "sites": [["Eu", "2a", 0, 0, 0], ["Ag", "2c", "1/3", "2/3", 0.25], ["Sb", "2d", "1/3", "2/3", 0.75]], "relaxed_in": "r²SCAN+rVV10", "starting_structure": "a measured one from the Crystallography Open Database"}, "ground_state": {"method": "r²SCAN+rVV10", "program": "dft", "energy_above_hull_meV_per_atom": 0, "magnetic_order": "ferromagnetic"}, "notes_on_the_results": {"notes": ["At Sb the calculation gives a contact hyperfine field of −15.2 T, counted as positive along the crystal's net spin moment.", "By Löwdin's projections, Sb's valence shell holds 1.50 s and 3.99 p electrons, of which the p orbital along the axis of Vzz holds 1.42 electrons, and the two across it 1.28 each on average. These counts move charge from anions to cations, so they compare only between sites with like neighbours, and to about 0.03 electron. In our tests an imbalance of under 0.2 electron followed the gradient poorly. In a few test crystals an s electron was worth about −19 mm/s of shift, and a p electron +1.", "The remaining notes are on the crystal's structure and ground state.", "Spin–orbit coupling takes the ground state's density of states at the Fermi level from 0.16 to 0.39 per eV per atom.", "r²SCAN+rVV10 can choose the wrong magnetic order in a metal."]}, "run_times": {"this_property": ["r²SCAN+rVV10 single point with electric field gradients, 2 runs (6 atoms, spin-polarised): 30 s (1,568 k-points) and 57 s (2,890 k-points) on 16 vCPUs (AMD EPYC).", "r²SCAN+rVV10 single point (6 atoms, 648 k-points, spin-polarised): 50 s on 4 vCPUs (AMD EPYC).", "Together these used 27 vCPU-minutes."]}}